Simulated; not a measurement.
{"formula": "NaGeTaO5", "space_group": "C2/c", "property": "large polarons", "method": {"name": "r²SCAN, by Fröhlich's model and Feynman's solution of it, from the band masses, the Born charges and the vibrations at Γ", "program": "dft", "known_error": "In our tests on six simple semiconductors and halides, the electrons' coupling lay within 20% of the value that follows from measurements in five (listed by Devreese, arXiv:cond-mat/0004497) and was half of it in CuCl (whose measured phonon we took from memory), and holes, edges of d or f bands and compounds of Pb, Bi or Po weren't tested."}, "notes": ["Spin–orbit coupling is left out. Where an edge is made of the levels of Ta, other than s levels, it can change that carrier's mass severalfold, and the other values change with the mass.", "Masses are in electron masses, at the polar phonons' energy from each band edge, and α is the Fröhlich coupling. The model leaves out short-range forces, which can trap a carrier whatever its α.", "Here k is in the reciprocal vectors of the cell that is given.", "The remaining notes are on the crystal's structure and ground state.", "In a wide-gap oxide of Ti, V, Nb, Ta, Mo or W, the gap in r²SCAN is typically 0 to 15% below the measured edge of absorption, by our tests."], "values": {"electron_frohlich_coupling": 3.14, "electron_polaron_binding_meV": 211, "electron_polaron_mass_m_e": 1.6, "hole_frohlich_coupling": 9.04, "hole_polaron_binding_meV": null, "hole_polaron_mass_m_e": null, "mean_longitudinal_polar_phonon_meV": 64}, "structure": {"cell": {"a": 6.851, "b": 8.914, "c": 7.412, "beta": 114.89}, "sites": [["Na", "4e", 0, 0.3264, 0.25], ["Ge", "4e", 0, 0.6823, 0.25], ["Ta", "4a", 0, 0, 0], ["O", "4e", 0, 0.0665, 0.25], ["O", "8f", 0.0976, 0.2058, 0.6118], ["O", "8f", 0.1957, 0.4391, 0.911]], "relaxed_in": "r²SCAN", "starting_structure": "a measured one from the Crystallography Open Database"}, "ground_state": {"method": "r²SCAN", "program": "dft", "energy_above_hull_meV_per_atom": 0, "magnetic_order": "none"}, "notes_on_the_results": {"notes": ["ε∞ is 3.70 and ε₀ is 37.6, and 1/ε∞ − 1/ε₀, as a mean over directions, is 0.234. The longitudinal polar modes that screen most lie between 24 and 111 meV. One mean stands for them only roughly.", "Electrons, at Γ: the conductivity mass is 0.78, and α uses ⟨√m⟩² = 0.76. Summed over the polar modes, α is 3.14, and with a mean phonon of 64 meV the length √(ħ/2mω) is 8.9 Å. The polaron is bound by 211 meV, and its mass is 1.6.", "Holes, at a point near k = (0.25, 0, −0.19): the conductivity mass is 5.8, and α uses ⟨√m⟩² = 6.2. Summed over the polar modes, α is 9.04, and with a mean phonon of 64 meV the length √(ħ/2mω) is 3.1 Å. The polaron is bound by 738 meV, and its mass is 440. With the band's anisotropy, the coupling adds to the polaron's mass, to first order, as α = 10.23 would in a round band. By direction and band, the masses run from about 2.9 to 14 or more, so one mass stands for them only roughly. The polaron's binding and mass count as no value, since so strongly coupled a carrier may well trap itself and hop, which a large polaron's model doesn't describe.", "Each band within 0.12 eV of an edge is calculated out to 0.4 Å⁻¹ from it, and interpolated smoothly between the calculated directions. The conductivity mass is from the carriers' mean squared speed in those bands, by Boltzmann's weights. Their kT is set to two fifths of the phonons' energy, so that a parabolic band's current would be carried at that energy.", "For the coupling and the range of masses, a band is taken as a parabola in each direction, which understates α and the polaron's mass where it flattens further out. Where it doesn't reach the phonons' energy, the parabola is fitted where it comes nearest to that, and is rough. In the coupling, a split-off band counts by its Boltzmann factor at 300 K, or is left out if it's over 0.04 eV away and flat in some direction. A polaron's mass is the conductivity mass times the factor that Feynman's whole solution gives for the ellipsoid that best fits its band."]}, "run_times": {"this_property": ["r²SCAN DFPT Γ-point phonons, permittivity and Born charges with their ground state (16 atoms, 48 k-points, further k-points of its own for the field's response): 6 s on one H100 GPU.", "r²SCAN single point with band energies, 2 runs (16 atoms, 48 k-points): 5 s (bands at 105 k-points) and 14 s (bands at 197 k-points) on 16 vCPUs (AMD EPYC).", "r²SCAN single point with band energies (16 atoms, 48 k-points, bands at 1 k-point): 9 s on 4 vCPUs (AMD EPYC).", "Together these used 5.7 vCPU-minutes and 6 s of an H100."]}}